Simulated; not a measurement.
{"formula": "Mg2AgAuGa", "space_group": "P2_1/m", "property": "plasma frequency and Fermi velocity", "method": {"name": "r²SCAN", "program": "The DFT code and BoltzTraP2 26.3.1", "known_error": "In our tests on 28 metals, its plasma frequencies missed the measured ones by 13% in the median and were mostly too high, most of all in the magnets Fe and FeSn, at 1.7 and 2.6 times the measured."}, "notes": ["BoltzTraP2 interpolated the bands from 6355 irreducible k-points. The sums over the Fermi surface are at 300 K, without spin–orbit coupling. The plasma frequency is Drude's, unscreened. All electrons are taken to have one mean free path λ, which isn't calculated. Correlations that make electrons heavier are left out."], "structure": {"cell": {"a": 5.955, "b": 4.365, "c": 7.518, "beta": 111.21}, "sites": [["Mg", "2e", 0.0278, 0.25, 0.1956], ["Mg", "2e", 0.6088, 0.25, 0.4162], ["Ag", "2e", 0.1025, 0.25, 0.6151], ["Au", "2e", 0.653, 0.25, 0.8044], ["Ga", "2e", 0.3385, 0.25, 0.9829]], "relaxed_in": "r²SCAN", "starting_structure": "a calculated one from the Alexandria database"}, "values": {"plasma_frequency_eV": 5.63, "rms_fermi_velocity_1e5_m_per_s": 8.93, "resistivity_times_mean_free_path_1e-16_ohm_m2": 14.8, "lowest_plasma_frequency_eV": 4.45, "highest_plasma_frequency_eV": 6.56, "resistivity_times_mean_free_path_along_best_axis_1e-16_ohm_m2": 11.4, "resistivity_times_mean_free_path_along_worst_axis_1e-16_ohm_m2": 21.5}, "ground_state": {"method": "r²SCAN", "program": "dft", "energy_above_hull_meV_per_atom": 41, "magnetic_order": "none"}, "notes_on_the_results": {"notes": ["The plasma frequency is 6.56 eV along b, 5.67 at 12° from [10−1] and 4.45 at 2° from [101], with a root mean square of 5.63. On their own k-mesh, these sums have 0.28 states per eV and atom at the Fermi level.", "The resistivity times λ is 11.4 × 10⁻¹⁶ Ω m² along b, 14.6 at 7° from [10−1] and 21.5 at 7° from [101], with a harmonic mean of 14.8."]}, "run_times": {"this_property": ["r²SCAN single point with band energies, 14 runs (10 atoms, 240 k-points): from 10 s (bands at 126 k-points) to 32 s (bands at 1,271 k-points) on 16 vCPUs (AMD EPYC), summing to 5.2 min.", "BoltzTraP2, band interpolation and Boltzmann transport, 4 runs (10 atoms, 7 bands): from 9 s (126 irreducible k-points) to 36 s (2,255 irreducible k-points) on 4 vCPUs (AMD EPYC), summing to 73 s.", "BoltzTraP2, band interpolation and Boltzmann transport (10 atoms, 7 bands, 6,355 irreducible k-points): 2.2 min on 32 vCPUs (AMD EPYC).", "Together these used 2.6 vCPU-hours."]}}